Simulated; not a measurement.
{"formula": "C8H18MnN16O6", "space_group": "P-1", "property": "refractive index and optical absorption", "method": {"name": "r²SCAN+rVV10 by independent particles, moved to HSE06's gap, without excitons, local fields, phonons or spin–orbit coupling", "program": "dft", "known_error": "We have no test on magnets, and in our tests on 54 other crystals with direct gaps over 1.2 eV, it missed the refractive index measured below the gap by 3% on average."}, "notes": ["The onsets share the error of HSE06's gap. In our tests on eight chalcogenides of divalent manganese, HSE06 missed the measured gap by 0.3 eV on average, and was about 1 eV too narrow in the one oxide.", "Coordinates of k are in the reciprocal axes of the conventional cell.", "The remaining notes are on the crystal's structure and ground state.", "Without a U, the gap in r²SCAN+rVV10 of a compound with moments on an open d shell can be several times too narrow.", "r²SCAN+rVV10 can choose the wrong magnetic order, or give one to a crystal that really has none."], "caution": "Some of these results are doubtful; see the notes after them.", "values": {"refractive_index_at_long_wavelengths": 1.72, "electronic_permittivity": 2.95, "refractive_index_at_589_nm": 1.76, "refractive_index_at_589_nm_by_polarisation": {"nearly perpendicular to the ac plane": 1.48, "at 30° from a": 1.73, "at 31° from c": 2.02}, "birefringence_at_long_wavelengths": 0.477, "birefringence_at_589_nm": 0.542, "abbe_number": 24, "onset_of_direct_absorption_at_1_per_μm_eV": 3.32, "onset_above_band_gap_eV": 0.08, "onset_of_direct_absorption_at_10_per_μm_eV": 4.59, "direct_absorption_at_589_nm_per_μm": 0, "efficiency_of_an_ideal_solar_cell_0.5_μm_thick_by_direct_absorption_percent": 0.9}, "structure": {"cell": {"a": 6.159, "b": 6.675, "c": 12.06, "alpha": 84.2, "beta": 89.96, "gamma": 66.97}, "sites": [["Mn", "1a", 0, 0, 0], ["C", "2i", 0.281, 0.189, 0.6988], ["C", "2i", 0.3907, 0.7367, 0.5571], ["C", "2i", 0.432, 0.2476, 0.5165], ["C", "2i", 0.4625, 0.2058, 0.628], ["O", "2i", 0.0245, 0.7168, 0.9176], ["O", "2i", 0.3525, 0.3903, 0.1187], ["O", "2i", 0.373, 0.8023, 0.045], ["N", "2i", 0.0428, 0.8209, 0.244], ["N", "2i", 0.0642, 0.728, 0.6221], ["N", "2i", 0.0637, 0.2115, 0.6649], ["N", "2i", 0.1032, 0.1384, 0.8425], ["N", "2i", 0.1722, 0.7541, 0.5293], ["N", "2i", 0.2127, 0.6957, 0.7045], ["N", "2i", 0.3082, 0.1434, 0.8098], ["N", "2i", 0.4168, 0.6997, 0.6682], ["H", "2i", 0.0988, 0.7018, 0.8451], ["H", "2i", 0.107, 0.3303, 0.0899], ["H", "2i", 0.0826, 0.7697, 0.4504], ["H", "2i", 0.2673, 0.2718, 0.4738], ["H", "2i", 0.334, 0.5422, 0.0997], ["H", "2i", 0.4083, 0.3531, 0.1972], ["H", "2i", 0.3725, 0.8196, 0.3288], ["H", "2i", 0.4754, 0.8358, 0.0972], ["H", "2i", 0.4707, 0.744, 0.9813]], "relaxed_in": "r²SCAN+rVV10", "starting_structure": "a measured one from the Crystallography Open Database"}, "ground_state": {"method": "r²SCAN+rVV10", "program": "dft", "energy_above_hull_meV_per_atom": 234, "magnetic_order": "ferromagnetic", "kind_of_order_is_decided_in_this_method": false}, "notes_on_the_results": {"notes": ["Every transition is moved up by 1.74 eV, which makes the least direct gap 3.27 eV, as in HSE06. The band gap in HSE06 is 3.24 eV, and without a phonon or the flip of a spin nothing is absorbed between the two.", "The transition across r²SCAN+rVV10's least direct gap, at the zone-boundary point k = (0.5, 0.5, 0), is weak: its Kane energy 2|p|²/m is 0.02 eV, as a mean over polarisations. The first transition at that point whose mean Kane energy is 1 eV or more lies 1.23 eV higher.", "Some polarisation reaches 1 per μm at 3.27 eV, but from 3.59 to 4.47 eV none does, and only at 5.03 eV do they all. The first polarisation lies at 37° from c and the last at 37° from a, 89° apart. In between, the strongest absorption falls back to 0.00 per μm, at 3.83 eV.", "Up to 10 eV, the mean ε₂, smoothed by 0.1 eV, has peaks of 3.7 at 4.8 eV, 2.7 at 5.5 eV, 1.2 at 6.9 eV and 2.2 at 8.6 eV.", "The shift exceeds the gap that it corrects, so the strength of the absorption near the edge is uncertain. Where that absorption is strong, the index is uncertain too, even at long wavelengths. In a magnet one shift for all transitions is crude, and those within an ion's own shell, which colour many such crystals, are missing.", "A weaker band lies below the main absorption, and the onset at 1 per μm may be either's.", "The remaining notes are on the crystal's structure and ground state.", "Its volume ends 6% smaller than in the measured structure from which it began. The calculation leaves out thermal and zero-point expansion.", "The magnetic order is undecided, since the lowest states are too close to rank with confidence."]}, "run_times": {"this_property": ["HSE06 single point with band energies (49 atoms, 18 k-points, bands at 7 k-points, spin-polarised): 62 s on 16 vCPUs (AMD EPYC).", "r²SCAN+rVV10 single point with independent-particle optics (49 atoms, 108 k-points, 212 bands, k·p interpolation between the k-points, spin-polarised): 2.6 min on 16 vCPUs (AMD EPYC).", "r²SCAN+rVV10 single point with independent-particle optics (49 atoms, 108 k-points, 1 k-point for the optics, 68 empty bands, spin-polarised): 2.2 min on 16 vCPUs (AMD EPYC).", "Together these used 94 vCPU-minutes."]}}